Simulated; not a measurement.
{"formula": "Ce4C2IBr4", "space_group": "C2/m", "property": "Bader charges", "method": {"name": "r²SCAN+rVV10, with Bader's analysis of the density", "program": "our DFT code", "known_error": "In our tests on over 100 crystals, our DFT code's and VASP's mean charges of an element differed by 0.01 e in the median, and by about 0.3 e at most, in perchlorates, where our DFT code's match a calculation with all the electrons."}, "notes": ["A Bader charge is not an oxidation state: in a salt it's usually smaller, and in an alloy it also counts how the atoms share the space.", "Our own script averages the atoms' charges, and gives any maximum of the density on a bond between two like atoms of a non-metal or metalloid to those atoms.", "The values leave out spin–orbit coupling.", "The remaining notes are on the crystal's structure and ground state.", "r²SCAN leaves the 4f electron of trivalent Ce at the Fermi level, which can make an insulator a metal. A partly filled 4f shell has several states in r²SCAN, and a calculation can end in one that is up to 0.1 eV per atom above the lowest.", "Without a U, r²SCAN+rVV10 can turn an insulating oxide or halide with moments into a metal.", "r²SCAN+rVV10 can give a metal moments that are too large, or that the real one lacks, and can choose the wrong order."], "caution": "Some of these results are doubtful; see the notes after them.", "structure": {"cell": {"a": 19.295, "b": 3.959, "c": 8.566, "beta": 108.21}, "sites": [["Ce", "4i", 0.163, 0, 0.6185], ["Ce", "4i", 0.5009, 0, 0.693], ["C", "4i", 0.0386, 0, 0.5278], ["I", "2a", 0, 0, 0], ["Br", "4i", 0.3344, 0, 0.6535], ["Br", "4i", 0.3352, 0, 0.1187]], "relaxed_in": "r²SCAN+rVV10", "starting_structure": "a calculated one from the Open Quantum Materials Database"}, "values": {"mean_charges_e": null}, "ground_state": {"method": "r²SCAN+rVV10", "program": "our DFT code", "energy_above_hull_meV_per_atom": 1, "magnetic_order": "ferrimagnetic", "kind_of_order_is_decided_in_this_method": false}, "notes_on_the_results": {"notes": ["A run for this analysis departs from the ground state's: a moment differs by 1.95 μB. So one of the two isn't converged, or they are in different states. For that reason its figures, which follow, don't count as the crystal's values.", "Bader charges, in e, as each element's mean: Ce +1.61, C −1.37, I −0.71 and Br −0.75.", "The atoms' regions have mean volumes, in Å³, of: Ce 22.1, C 15.1, I 43.8 and Br 36.7.", "The remaining notes are on the crystal's structure and ground state.", "The magnetic order is undecided, since the lowest states are too close to rank with confidence."]}, "run_times": {"this_property": ["Our DFT code, r²SCAN+rVV10 single point with Bader charges, with its SCF unconverged (22 atoms, 160 k-points, spin-polarised): 12 min on 16 vCPUs (AMD EPYC).", "Our DFT code, r²SCAN+rVV10 single point with Bader charges (22 atoms, 160 k-points, spin-polarised): 77 min on 32 vCPUs (Intel Xeon).", "Together these used 44 vCPU-hours."]}}